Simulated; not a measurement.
{"formula": "Fe3NbV2(PO4)6", "space_group": "R3", "property": "electric field gradients and quadrupole couplings", "method": {"name": "r²SCAN+U (U = 2.5 eV on Fe and 1 eV on V)", "program": "dft", "known_error": "In our tests on 74 crystals, none a known magnet or with a U, 83 quadrupole couplings lay typically 10% from the measured ones, but small ones can be far off, and in four salts with nearly degenerate d orbitals Fe's Mössbauer splittings were mostly 1.6 to 3 times too large."}, "notes": ["The gradients are for atoms at rest. Vzz is the tensor's principal value of largest size. A coupling is the size of eQVzz/h, for the isotope's tabulated quadrupole moment Q (Stone, IAEA, INDC(NDS)-0833, 2021). A site's number counts its element's sites in the structure's order.", "The gradients are those of the magnetic state, whose order, uneven filling of the orbitals or slight distortion can give a site a gradient or an asymmetry that the structure's symmetry forbids. Where it makes a site's atoms differ, the largest is given. An NQR line leaves out the hyperfine field of that order, which would split it.", "The remaining notes are on the crystal's structure and ground state.", "In our tests on oxides, the gap in r²SCAN with a U missed measured ones by 0.5 eV on average, and was about as often too wide as too narrow.", "r²SCAN+U can choose the wrong magnetic order, or give one to a crystal that really has none."], "values": {"sites": {"Fe1": {"Vzz_1e21_V_per_m2": 0.96, "asymmetry": 0.0}, "Fe2": {"Vzz_1e21_V_per_m2": 0.37, "asymmetry": 0.0}, "Fe3": {"Vzz_1e21_V_per_m2": 0.37, "asymmetry": 0.0}, "Nb": {"Vzz_1e21_V_per_m2": -1.33, "asymmetry": 0.0, "Vzz_axis": "along c", "isotope": "93Nb", "quadrupole_coupling_size_MHz": 10.3, "highest_NQR_line_MHz": 1.72}, "V1": {"Vzz_1e21_V_per_m2": -0.48, "asymmetry": 0.0, "isotope": "51V", "quadrupole_coupling_size_MHz": 0.606, "highest_NQR_line_MHz": 0.13}, "V2": {"Vzz_1e21_V_per_m2": -0.71, "asymmetry": 0.0, "isotope": "51V", "quadrupole_coupling_size_MHz": 0.892, "highest_NQR_line_MHz": 0.191}, "P1": {"Vzz_1e21_V_per_m2": 3.78, "asymmetry": 0.46}, "P2": {"Vzz_1e21_V_per_m2": 3.05, "asymmetry": 0.39}, "O1": {"Vzz_1e21_V_per_m2": 9.2, "asymmetry": 0.09, "isotope": "17O", "quadrupole_coupling_size_MHz": 5.69, "highest_NQR_line_MHz": 1.71}, "O2": {"Vzz_1e21_V_per_m2": 9.37, "asymmetry": 0.52, "isotope": "17O", "quadrupole_coupling_size_MHz": 5.8, "highest_NQR_line_MHz": 1.66}, "O3": {"Vzz_1e21_V_per_m2": 9.6, "asymmetry": 0.66, "isotope": "17O", "quadrupole_coupling_size_MHz": 5.94, "highest_NQR_line_MHz": 1.66}, "O4": {"Vzz_1e21_V_per_m2": 10.2, "asymmetry": 0.11, "isotope": "17O", "quadrupole_coupling_size_MHz": 6.34, "highest_NQR_line_MHz": 1.9}, "O5": {"Vzz_1e21_V_per_m2": 10.2, "asymmetry": 0.16, "isotope": "17O", "quadrupole_coupling_size_MHz": 6.32, "highest_NQR_line_MHz": 1.89}, "O6": {"Vzz_1e21_V_per_m2": 9.98, "asymmetry": 0.1, "isotope": "17O", "quadrupole_coupling_size_MHz": 6.18, "highest_NQR_line_MHz": 1.85}, "O7": {"Vzz_1e21_V_per_m2": 9.67, "asymmetry": 0.66, "isotope": "17O", "quadrupole_coupling_size_MHz": 5.99, "highest_NQR_line_MHz": 1.67}, "O8": {"Vzz_1e21_V_per_m2": 9.66, "asymmetry": 0.56, "isotope": "17O", "quadrupole_coupling_size_MHz": 5.98, "highest_NQR_line_MHz": 1.7}}}, "structure": {"cell": {"a": 8.615, "c": 20.701}, "sites": [["Fe", "3a", 0, 0, 0], ["Fe", "3a", 0, 0, 0.2115], ["Fe", "3a", 0, 0, 0.4976], ["Nb", "3a", 0, 0, 0.7111], ["V", "3a", 0, 0, 0.3555], ["V", "3a", 0, 0, 0.8568], ["P", "9b", -0.0002, 0.2982, 0.6019], ["P", "9b", 0.0039, 0.7107, 0.1051], ["O", "9b", 0.0114, 0.1944, 0.6626], ["O", "9b", 0.0113, 0.8305, 0.7774], ["O", "9b", 0.0219, 0.1866, 0.2808], ["O", "9b", 0.1359, 0.6664, 0.8332], ["O", "9b", 0.1393, 0.4662, 0.2095], ["O", "9b", 0.1447, 0.6795, 0.7111], ["O", "9b", 0.1659, 0.4854, 0.5973], ["O", "9b", 0.1685, 0.6872, 0.0968]], "relaxed_in": "r²SCAN+U (U = 2.5 eV on Fe and 1 eV on V)", "starting_structure": "a calculated one from the Alexandria database"}, "ground_state": {"method": "r²SCAN+U", "program": "dft", "energy_above_hull_meV_per_atom": 59, "magnetic_order": "ferrimagnetic"}, "run_times": {"this_property": ["r²SCAN+U single point with electric field gradients, 2 runs (36 atoms, 128 k-points, spin-polarised): 2.5 to 4.5 min each on 16 vCPUs (AMD EPYC).", "r²SCAN+U single point (36 atoms, 128 k-points, spin-polarised): 5.2 min on 16 vCPUs (AMD EPYC).", "Together these used 3.3 vCPU-hours."]}}